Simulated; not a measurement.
{"formula": "TiV2Mo5", "space_group": "I4/mmm", "property": "plasma frequency and Fermi velocity", "method": {"name": "r²SCAN", "program": "The DFT code and BoltzTraP2 26.3.1", "known_error": "In our tests on 28 metals, its plasma frequencies missed the measured ones by 13% in the median and were mostly too high, most of all in the magnets Fe and FeSn, at 1.7 and 2.6 times the measured."}, "notes": ["BoltzTraP2 interpolated the bands from 1063 irreducible k-points. The sums over the Fermi surface are at 300 K, without spin–orbit coupling. The plasma frequency is Drude's, unscreened. All electrons are taken to have one mean free path λ, which isn't calculated. Correlations that make electrons heavier are left out."], "structure": {"cell": {"a": 6.203, "c": 6.207}, "sites": [["Ti", "2a", 0, 0, 0], ["V", "4c", 0, 0.5, 0], ["Mo", "2b", 0, 0, 0.5], ["Mo", "8f", 0.25, 0.25, 0.25]], "relaxed_in": "r²SCAN", "starting_structure": "a calculated one from the Alexandria database"}, "values": {"plasma_frequency_eV": 7.49, "rms_fermi_velocity_1e5_m_per_s": 6.93, "resistivity_times_mean_free_path_1e-16_ohm_m2": 6.49, "lowest_plasma_frequency_eV": 7.47, "highest_plasma_frequency_eV": 7.52, "resistivity_times_mean_free_path_along_best_axis_1e-16_ohm_m2": 6.42, "resistivity_times_mean_free_path_along_worst_axis_1e-16_ohm_m2": 6.52}, "ground_state": {"method": "r²SCAN", "program": "dft", "energy_above_hull_meV_per_atom": 45, "magnetic_order": "none"}, "notes_on_the_results": {"notes": ["The plasma frequency is 7.47 eV in the ab plane and 7.52 along c, with a root mean square of 7.49. On their own k-mesh, these sums have 0.67 states per eV and atom at the Fermi level.", "The resistivity times λ is 6.52 × 10⁻¹⁶ Ω m² in the ab plane and 6.42 along c, with a harmonic mean of 6.49."]}, "run_times": {"this_property": ["r²SCAN single point with band energies, 2 runs (8 atoms, 8×8×8 k-mesh): 12 s (bands at 75 k-points) and 19 s (bands at 163 k-points) on 4 vCPUs (AMD EPYC).", "r²SCAN single point with band energies, 5 runs (8 atoms, 8×8×8 k-mesh): from 10 s (bands at 320 k-points) to 16 s (bands at 1,063 k-points) on 16 vCPUs (AMD EPYC), summing to 60 s.", "BoltzTraP2, band interpolation and Boltzmann transport, 4 runs (8 atoms, 11 bands): from 15 s (75 irreducible k-points) to 27 s (1,063 irreducible k-points) on 4 vCPUs (AMD EPYC), summing to 80 s.", "Together these used 23 vCPU-minutes."]}}